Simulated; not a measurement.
{"formula": "Zr2PdAl6", "space_group": "P-3m1", "property": "electric field gradients and quadrupole couplings", "method": {"name": "r²SCAN", "program": "our DFT code", "known_error": "In our tests on 74 crystals, 83 quadrupole couplings of various elements lay typically 10% from the measured ones, and within 25% four times in five, though small ones can be far off."}, "notes": ["The gradients are for atoms at rest. Vzz is the tensor's principal value of largest size. A coupling is the size of eQVzz/h, for the isotope's tabulated quadrupole moment Q (Stone, IAEA, INDC(NDS)-0833, 2021).", "The gradient at Pd is what is left of large parts that cancel. In our repeats of gradients over 0.3 × 10²¹ V/m² that passed our other checks, our DFT code's and VASP's sizes differed by over a quarter at 3 of 36 sites of Pd and 12 of 55 of Pt."], "caution": "Some of these results are doubtful; see the notes after them.", "values": {"sites": {"Zr": {"Vzz_1e21_V_per_m2": 2.37, "asymmetry": 0.0, "isotope": "91Zr", "quadrupole_coupling_size_MHz": 10.1, "highest_NQR_line_MHz": 3.03}, "Pd": {"Vzz_1e21_V_per_m2": 2.55, "asymmetry": 0.0, "isotope": "105Pd", "quadrupole_coupling_size_MHz": 40.6, "highest_NQR_line_MHz": 12.2}, "Al": {"Vzz_1e21_V_per_m2": 0.63, "asymmetry": 0.85, "Vzz_axis": "at 35° to its shortest bond (to Pd)", "isotope": "27Al", "quadrupole_coupling_size_MHz": 2.24, "highest_NQR_line_MHz": 0.606}}}, "structure": {"cell": {"a": 5.638, "c": 5.597}, "sites": [["Zr", "2d", "1/3", "2/3", 0.1313], ["Pd", "1a", 0, 0, 0], ["Al", "6i", 0.1768, 0.8232, 0.6811]], "relaxed_in": "r²SCAN", "starting_structure": "a calculated one from the Alexandria database"}, "ground_state": {"method": "r²SCAN", "program": "our DFT code", "energy_above_hull_meV_per_atom": 85, "magnetic_order": "none"}, "notes_on_the_results": {"notes": ["By Löwdin's projections, Al's p orbital along the axis of Vzz holds 0.71 electrons, and the two across it 0.79 each on average. These counts move charge from anions to cations, so they compare only between sites with like neighbours, and to about 0.03 electron. In our tests an imbalance of under 0.2 electron followed the gradient poorly.", "At Zr and Pd, a coarser mesh of k-points may change the gradient by up to a quarter, or by 0.04 × 10²¹ V/m² where it is small.", "Where the asymmetry is near 1, Vzz's sign and axis say little."]}, "run_times": {"this_property": ["Our DFT code, r²SCAN single point with electric field gradients, 2 runs (9 atoms): 5 s (1,452 k-points) and 11 s (15×15×15 k-mesh) on 16 vCPUs (AMD EPYC).", "Our DFT code, r²SCAN single point (9 atoms, 675 k-points): 11 s on 4 vCPUs (AMD EPYC).", "Together these used 5.0 vCPU-minutes."]}}